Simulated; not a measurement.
{"formula": "Bi2Sn2S5", "space_group": "P-3m1", "property": "band gap", "method": {"name": "HSE06, without phonons or spin–orbit coupling, but for the values that name the coupling", "program": "dft", "known_error": "In our tests on 56 compounds of Tl, Pb or Bi, HSE06 without spin–orbit coupling missed the measured gap by 0.5 eV on average, and was usually too wide."}, "notes": ["HSE06's band edges were sought on its k-mesh, at points where the ground state's bands lie at or near their edges, and where its own levels pointed to a narrower gap. So a place that symmetry doesn't fix is usually taken from those bands, and is only rough.", "The change that spin–orbit coupling makes to the gap is from HSE06 made self-consistent with it.", "The gap with the coupling is the one to compare with measurement.", "In our tests on 16 gaps under 4 eV, HSE06 with the coupling was 0.2 eV narrower than measured on average, and it can be 1 eV narrower in an ionic crystal.", "Coordinates of k are in the reciprocal axes of the conventional cell.", "The remaining notes are on the crystal's structure and ground state.", "The ground state's two gaps alone don't show whether spin–orbit coupling has inverted the bands."], "caution": "Some of these results are doubtful; see the notes after them.", "structure": {"cell": {"a": 4.047, "c": 16.063}, "sites": [["Bi", "2c", 0, 0, 0.3269], ["Sn", "2d", "1/3", "2/3", 0.1063], ["S", "1a", 0, 0, 0], ["S", "2d", "1/3", "2/3", 0.4142], ["S", "2d", "1/3", "2/3", 0.79]], "relaxed_in": "r²SCAN+rVV10", "starting_structure": "a calculated one, made by putting other elements into a structure from the Materials Project or the Crystallography Open Database and relaxing it with the learned potential PET-OMat"}, "values": {"band_gap_eV": 0.73, "gap_type": "indirect", "valence_top_at": "near k = (0, 0.41, 0.39)", "conduction_bottom_at": "Γ", "least_direct_gap_eV": 0.81, "least_direct_gap_at": "Γ", "band_gap_with_spin_orbit_eV": 0.31, "least_direct_gap_with_spin_orbit_eV": 0.49}, "ground_state": {"method": "r²SCAN+rVV10", "program": "dft", "energy_above_hull_meV_per_atom": 58, "band_gap_eV": 0.51, "band_gap_with_spin_orbit_eV": 0.12, "magnetic_order": "none"}, "notes_on_the_results": {"notes": ["In so narrow a gap the coupling may have inverted the bands, which this calculation doesn't check."]}, "run_times": {"this_property": ["HSE06 single point with band energies, 2 runs (9 atoms): 18 s (72 k-points, bands at 5 k-points) and 25 s (98 k-points, bands at 7 k-points) on 16 vCPUs (AMD EPYC).", "HSE06+SOC single point with band energies, 2 runs (9 atoms, 72 k-points): 2.4 min (bands at 1 k-point) and 3.9 min (bands at 4 k-points) on 16 vCPUs.", "Together these used 1.9 vCPU-hours."]}}